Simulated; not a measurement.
{"formula": "Ba2Bi2O7", "space_group": "Imma", "property": "point defect", "of": {"defect": "O vacancy", "site": ["O", "8h", 0, 0.0915, 0.2851]}, "method": {"name": "HSE06 supercell at one k-point, with the atoms held where r²SCAN left them after a search in PBEsol, and corrected for its size", "program": "VASP 6.6.1, with our DFT code for the band gap and the permittivities, and pydefect 0.10.1 for the correction", "known_error": "Seven anion vacancies' levels were 0.5 eV from measured ones on average."}, "caution": "Some of these results are doubtful; see the notes after them.", "structure": {"cell": {"a": 8.011, "b": 11.038, "c": 8.175}, "sites": [["Ba", "4a", 0, 0, 0], ["Ba", "4c", 0.25, 0.25, 0.25], ["Bi", "4b", 0, 0, 0.5], ["Bi", "4d", 0.25, 0.25, 0.75], ["O", "4e", 0, 0.25, 0.8512], ["O", "8h", 0, 0.0915, 0.2851], ["O", "16j", 0.204, 0.1192, 0.5673]], "relaxed_in": "r²SCAN", "starting_structure": "a guess, made by putting other elements into another crystal's structure, and relaxing or resizing it with learned potentials"}, "values": {"host_band_gap_eV": 1.43, "stable_charges": [2, 1, 0], "further_charges_may_be_stable": true, "transition_levels": [{"charges": "+2/+1", "above_valence_band_eV": null, "below_conduction_band_eV": null}, {"charges": "+1/0", "above_valence_band_eV": null, "below_conduction_band_eV": null}]}, "ground_state": {"method": "r²SCAN", "program": "our DFT code", "energy_above_hull_meV_per_atom": 0, "magnetic_order": "none"}, "notes_on_the_results": {"notes": ["Charges from +2 to 0 were calculated, in a supercell of 88 atoms whose images lie 11.4 Å apart. There, at one mean-value k-point, away from Γ, VASP relaxed seven defect structures with PBEsol, and then, with r²SCAN, the best at each charge that the defect held. A relaxation stops, often at its first step in the second functional, once it is predicted to gain under 4 meV more in the first or 8 meV in the second, and that gain is counted. One that runs out of steps may have up to 50 meV left. The size correction (after Kumagai and Oba) uses a static permittivity of 16.5 to 19.4 by axis. Of three sites it is on the one that is lowest at a charge of +2, by 0.25 and 0.63 eV in PBEsol. Its other charges were started only there, and on another site its levels may differ.", "VASP then ran HSE06 on three of the defect's structures and on the perfect cell, with the atoms held. Those are the states that were stable in r²SCAN or might become so, and the hybrid hasn't tested any other charge. The valence-band top is the perfect cell's highest level, moved by r²SCAN's step from its k-point to the true top, and the gap of 1.4 eV is HSE06's by our DFT code. These values leave out spin–orbit coupling, which widens the ground state's gap by 0.03 eV.", "A carrier is widely spread in the hybrid. In so small a cell its exchange with itself and the size correction then make its level too deep, so that isn't settled.", "As the Fermi level rises through the gap, the defect's charge goes from +2 to +1, then 0. (+2/+1) isn't settled, and came out 1.30 eV above the valence-band top and 0.14 eV below the conduction-band bottom. (+1/0) isn't settled, and came out 1.40 eV above the valence-band top and 0.04 eV below the conduction-band bottom. No negative state was found to be stable in the gap.", "Counting from the valence-band top, the study from r²SCAN's energies, in the same gap, has (+2/+1) not settled; (+1/0) not settled. Not all of that study's levels are settled.", "At a charge of +2, its nearest Bi (at first 2.03 Å away) moves about 0.15 Å outwards. At a charge of +1, with one unpaired electron, its nearest Bi (at first 2.03 Å away) moves about 0.15 Å outwards. At a charge of 0, its nearest Bi (at first 2.03 Å away) moves about 0.1 Å outwards.", "At a charge of +1 and 0 a carrier has a wide orbital, which in so small a cell gains up to 0.09 eV too much by exchange with itself, so it may be bound that much less.", "No run was made at a negative charge, since the search stops where PBEsol shows no level of the defect's own for more electrons, so such a state isn't ruled out. Not every starting structure settled in the search for a distortion that traps an electron at a charge of +2, so a lower state at a charge of +1 may have been missed.", "The remaining notes are on the crystal's structure and ground state.", "At its size, the gap in r²SCAN is typically 20 to 40% too narrow, by our tests, and can be under half the real one."]}, "run_times": {"this_property": ["Our DFT code, r²SCAN single point (22 atoms, 3×3×3 k-mesh): 15 s on 4 vCPUs (AMD EPYC).", "Our DFT code, HSE06 single point with band energies (22 atoms, 48 k-points, bands at 3 k-points): 19 min on 16 vCPUs (AMD EPYC).", "Our DFT code, r²SCAN single point with band energies (22 atoms, 4×4×4 k-mesh, bands at 4 k-points): 18 s on 4 vCPUs (AMD EPYC).", "Our DFT code, r²SCAN DFPT Γ-point phonons, permittivity and Born charges with their ground state (22 atoms, 4×4×4 k-mesh, further k-points of its own for the field's response): 2.5 min on 16 vCPUs (AMD EPYC).", "pydefect, finite-size charge corrections, 9 runs: 2 to 3 s each on 4 vCPUs, summing to 22 s.", "Its runs, timed or not, include those on the perfect crystal, and the semilocal search for the defect's structures."]}}